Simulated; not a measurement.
{"fragment": "cyclo[CH2CH2CH2CHCH]", "formula": "C5H8", "face": "Mo₅Si₃(110)", "about": "Part of a network of reactions for the thermal atomic layer deposition of Mo5Si3 on itself. The slab was cut from the crystal at rev-vdW-DF2's lattice (a = 9.661, c = 4.905 Å), and is 6.8 Å thick, with its lowest 39% of atoms held and Si outermost. In rev-vdW-DF2 it had the lowest surface energy of 18 endings of 3 low-index faces that aren't polar, each in its smallest cell, at chemical potentials midway between those of the film's equilibria with its two neighbouring solids. In rev-vdW-DF2's tests of this slab with Cl, CO and an adatom, a finer k-mesh than the energies' moved an energy of adsorption by up to 0.01 eV (0.7%), a wider cell (where the site was the same) by 0.010 eV (0.5%), and more held layers by 0.11 eV (5.8%), where the percentages are of those energies' mean size.", "method": "Plane-wave PAW DFT. rev-vdW-DF2 made the structures and vibrations, from starts that learned potentials proposed, and r²SCAN+rVV10, optB88-vdW and RPBE are single points on those structures. optB88-vdW is close kin to rev-vdW-DF2, so their agreement shows little, and RPBE has no dispersion, so it binds large fragments too weakly. A star marks what is adsorbed. Each fragment is alone in its cell on a clean face, where a film that grows is crowded and rough. Energies are electronic, with no zero-point energy unless they say so. The slab is Mo30Si24, with its lowest 21 atoms held, in a cell of 1.01 nm² by 25 Å, with a dipole correction. Its k-mesh is 2×2 shifted for structures and 3×3 for energies, which are extrapolated from a Gaussian smearing of 0.2 eV. Each energy had a search for lower electronic states. rev-vdW-DF2's also tested for a magnet, and the other methods have spin only where it found one. Free molecules and solids were relaxed in rev-vdW-DF2 too, in cells and meshes of their own, and each method has one cutoff for them and the slab. Atoms count as bonded within 1.22 times the sum of their covalent radii plus 0.1 Å, and hollows of different stacking aren't told apart. Wavenumbers are with the slab held still, so by the reduced mass the stretch of a bond to one of its atoms is too low, by up to about half where that atom is much the lighter.", "search": "The learned potential PET-MAD relaxed 112 starts, which were made by docking it at random sites. It then tried 96 changes to the lowest. Another learned potential relaxed 144 more starts. DFT relaxed 5 of the proposed structures.", "known_errors": ["Against 9 binding energies of H, O and small molecules on Ru, Rh and Ir, derived from measurements, the mean absolute error was 0.33 eV (29% of the mean size) in rev-vdW-DF2, 0.49 (43%) in r²SCAN+rVV10, 0.33 (29%) in optB88-vdW and 0.29 (25%) in RPBE. In rev-vdW-DF2, all of them were too strong. RPBE's error is mostly that of NH₃ and two alkanes, which it binds too weakly or not at all. In rev-vdW-DF2, 7 differences between them of over 0.2 eV (0.61 on average) were 25% off, and 100% had the right sign. So rev-vdW-DF2 missed our pass mark (0.2 eV and 25%, with differences under 50% off and 85% right in sign). Trends between faces are barely tested. No measured case had a halogen, a precursor or a large ligand, or was on Mo or a compound.", "A random 75 early fragments were searched again, about three times as hard and from another seed. In rev-vdW-DF2 that found a state over 0.1 eV lower (3% of a mean formation energy) in 6 of them, by at most 0.8 eV. The larger ones among them had had about 50 to 65 starts on PET-MAD, where later ones have 112."], "adsorption_energy_eV": {"reaction": "cyclo[CH2CH2CH2CHCH](g) → cyclo[CH2CH2CH2CHCH]*", "rev-vdW-DF2": -1.55, "r²SCAN+rVV10": -1.7, "optB88-vdW": -1.56, "RPBE": -0.56, "range": "1.14 eV, 85% of their mean size (0.15 eV without RPBE)", "signs": "agree"}, "formation_energy_eV": {"reaction": "5 CH4(g) → cyclo[CH2CH2CH2CHCH]* + 6 H2(g)", "rev-vdW-DF2": 3.26, "r²SCAN+rVV10": 3.72, "optB88-vdW": 3.25, "RPBE": 4.81, "range": "1.56 eV, 41% of their mean size (0.47 eV without RPBE)", "signs": "agree"}, "desorption": {"about": "Whole, by detailed balance with an ideal gas, assuming that every collision sticks with no barrier, on 15 sites a nm². It may react sooner. The adsorbate's atoms vibrate harmonically on a rigid slab, with imaginary modes and those under 50 cm⁻¹ raised to that, which understates the entropy of what is loosely bound.", "°C": [200, 300, 400], "rev-vdW-DF2_zero_point_change_on_adsorbing_eV": 0.04, "free_energy_of_adsorption_at_10_Pa_eV": {"rev-vdW-DF2": [-0.15, 0.14, 0.42], "r²SCAN+rVV10": [-0.3, -0.02, 0.27], "optB88-vdW": [-0.15, 0.13, 0.41]}, "log10_rate_constant_per_s": {"rev-vdW-DF2": [2.4, 5.2, 7.1], "r²SCAN+rVV10": [0.8, 3.8, 5.9], "optB88-vdW": [2.4, 5.1, 7.0], "range": [1.6, 1.4, 1.2]}, "unbound_at_this_structure_or_too_weakly_bound_for_a_rate_in": ["RPBE"]}, "in_rev-vdW-DF2": {"bonded": "C to 1 Si (×2)", "bonds_to_the_slab_Å": {"C1–Si(s)": [1.93], "C3–Si(s)": [1.93]}, "own_bonds_Å": {"C1–C3": 1.56, "C3–C5": 1.55, "C5–C8": 1.53, "C1–C11": 1.54, "C8–C11": 1.53}, "bader_charge_e": -1.16, "bader_charges_e": {"C1": -0.61, "C3": -0.61, "C5": 0.04, "C8": 0.03, "C11": 0.04}, "work_function_eV": {"clean": 4.92, "with_it": 4.27}, "largest_move_of_a_slab_atom_Å": 0.11, "wavenumbers_cm-1": "64 73 145 165 264 299 465 548 581 672 831 845 857 893 909 984 1002 1013 1033 1053 1135 1162 1166 1213 1228 1267 1281 1288 1416 1429 1443 2767 2921 2925 2956 2960 2964 2974 2987", "poses_and_their_eV_above_it_on_the_structures_mesh": [["C to 1 Si (×2)", 0.0], ["C to 1 Si (×2)", 0.02], ["C to 1 Mo; C to 2 Mo; H to 1 Mo", 0.53]], "structure_Å": "C1 0.00 0.00 1.91; H2 -0.92 -0.40 2.37; C3 1.16 -1.05 1.91; H4 0.85 -2.00 2.38; C5 2.34 -0.39 2.65; H6 2.32 -0.68 3.72; H7 3.33 -0.68 2.26; C8 2.07 1.11 2.52; H9 2.63 1.73 3.23; H10 2.37 1.45 1.50; C11 0.55 1.23 2.67; H12 0.15 2.19 2.29; H13 0.27 1.16 3.73; Si(s) -0.39 0.31 0.05; Si(s) 1.49 -1.43 0.05"}, "run_times": ["a search for a fragment's poses with the learned potential PET-MAD (67 atoms): 537 s on 16 vCPUs (AMD EPYC).", "relaxations with a learned potential, and not DFT (67 atoms): 39 s on one shared H100.", "rev-vdW-DF2 relaxation of a slab, 6 runs (54 to 67 atoms): 20 to 280 s each on 16 vCPUs (AMD EPYC, Intel Xeon).", "rev-vdW-DF2 single point on a slab, with a search for lower electronic states, 3 runs (54 to 67 atoms): 17 to 307 s each on 16 vCPUs (AMD EPYC, Intel Xeon).", "r²SCAN+rVV10 single point on a slab, with a search for lower electronic states, 2 runs (54 to 67 atoms): 51 to 132 s each on 16 vCPUs (AMD EPYC, Intel Xeon).", "optB88-vdW single point on a slab, with a search for lower electronic states, 2 runs (54 to 67 atoms): 34 to 41 s each on 16 vCPUs (Intel Xeon).", "RPBE single point on a slab, with a search for lower electronic states, 2 runs (54 to 67 atoms): 28 to 41 s each on 16 vCPUs (AMD EPYC, Intel Xeon).", "rev-vdW-DF2 force constants of an adsorbate by finite differences in the DFT code, 3 runs (67 atoms): 268 to 752 s each on 16 vCPUs (AMD EPYC, Intel Xeon)."]}